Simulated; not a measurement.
{"formula": "Ba5Au4", "space_group": "P2_1/c", "property": "Mössbauer parameters", "of": {"nucleus": "197Au"}, "method": {"name": "r²SCAN", "program": "dft", "known_error": "Those of linear gold(I) were 11 to 38% too small, and those of square-planar gold(III) up to 1.9 mm/s off, most of all where the measured one is near zero."}, "notes": ["Spin–orbit coupling is left out, which can move the gradients at and beside Au. In our tests it moved some heavy elements' by next to nothing, and Bi's in Bi₂Se₃ by over half.", "Where the asymmetry is near 1, the signs and Vzz's axis say little.", "The line was fitted to shifts from −1.47 to +2.45 mm/s, so one outside that range may be further off."], "structure": {"cell": {"a": 8.757, "b": 8.708, "c": 8.895, "beta": 106.68}, "sites": [["Ba", "2a", 0, 0, 0], ["Ba", "4e", 0.2628, 0.1697, 0.7452], ["Ba", "4e", 0.2948, 0.6806, 0.9026], ["Au", "4e", 0.0033, 0.6202, 0.1187], ["Au", "4e", 0.4052, 0.0228, 0.1134]], "relaxed_in": "r²SCAN", "starting_structure": "a guess, made by putting other elements into another crystal's structure, and relaxing or resizing it with learned potentials"}, "values": {"sites": {"Au1": {"isomer_shift_mm_per_s": null, "quadrupole_splitting_mm_per_s": -1.6, "Vzz_1e21_V_per_m2": -13.2, "asymmetry": 0.95, "Vzz_axis": "towards a neighbouring Au"}, "Au2": {"isomer_shift_mm_per_s": null, "quadrupole_splitting_mm_per_s": 1.62, "Vzz_1e21_V_per_m2": 13.6, "asymmetry": 0.89, "Vzz_axis": "at 79° to its shortest bond (to Au)"}}}, "ground_state": {"method": "r²SCAN", "program": "dft", "energy_above_hull_meV_per_atom": 2, "magnetic_order": "none"}, "notes_on_the_results": {"notes": ["The parameters are for atoms at rest. Velocities are for the γ ray of 77.3 keV. The splitting has the sign of eQVzz, for the ground level's tabulated quadrupole moment Q of +547 mb (Stone, IAEA, INDC(NDS)-0833, 2021). A site's number counts its element's sites in the structure's order.", "At Au1 the isomer shift comes out as +6.81 mm/s.", "At Au2 the isomer shift comes out as +7.19 mm/s.", "By Löwdin's projections in the DFT code, Au1's d orbitals hold 9.71 electrons, and dxy + dx²−y² − (dxz + dyz)/2 − dz² is 0.00, with z along the axis of Vzz; Au2's d orbitals hold 9.71 electrons, and dxy + dx²−y² − (dxz + dyz)/2 − dz² is +0.01, with z along the axis of Vzz. These counts move charge from anions to cations, so they compare only between sites with like neighbours, and to about 0.03 electron. A positive imbalance makes Vzz more positive, but uneven p orbitals, which aren't counted, often outweigh it.", "The isomer shift is against a source in Pt, from the density at the nucleus by a straight line that is fitted to the measured shifts of 12 sites. It misses those by nearly a fifth of their range, so the shift isn't given as a value."]}, "run_times": {"this_property": ["r²SCAN single point with electric field gradients (18 atoms, 280 k-points): 3.1 min on 16 vCPUs (Intel Xeon).", "r²SCAN single point with electric field gradients on a coarser k-mesh as a check (18 atoms, 144 k-points): 3.3 min on 4 vCPUs (Intel Xeon).", "r²SCAN single point (18 atoms, 144 k-points): 95 s on 16 vCPUs (Intel Xeon).", "Together these used 89 vCPU-minutes."]}}